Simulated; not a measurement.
{"formula": "BaPt2S3", "space_group": "P4_12_12", "property": "Bader charges", "method": {"name": "r²SCAN, with Bader's analysis of the density", "program": "our DFT code", "known_error": "In our tests on over 100 crystals, our DFT code's and VASP's mean charges of an element differed by 0.01 e in the median, and by about 0.3 e at most, in perchlorates, where our DFT code's match a calculation with all the electrons."}, "notes": ["Sites are numbered by element in the order of the structure's list, and are given only where an element's atoms differ by 0.05 e or more.", "A Bader charge is not an oxidation state: in a salt it's usually smaller, and in an alloy it also counts how the atoms share the space.", "Our own script averages the atoms' charges, and gives any maximum of the density on a bond between two like atoms of a non-metal or metalloid to those atoms.", "The values leave out spin–orbit coupling.", "The remaining notes are on the crystal's structure and ground state.", "The gap in r²SCAN is typically 20 to 30% too narrow, by our tests."], "structure": {"cell": {"a": 11.127, "c": 13.214}, "sites": [["Ba", "4a", 0.1057, 0.1057, 0], ["Ba", "8b", 0.1015, 0.6777, 0.9983], ["Pt", "4a", 0.3865, 0.3865, 0], ["Pt", "4a", 0.6108, 0.6108, 0], ["Pt", "8b", 0.0399, 0.3652, 0.1164], ["Pt", "8b", 0.1426, 0.2309, 0.3679], ["S", "4a", 0.9018, 0.9018, 0], ["S", "8b", 0.0946, 0.0984, 0.761], ["S", "8b", 0.105, 0.6756, 0.2314], ["S", "8b", 0.1118, 0.6801, 0.731], ["S", "8b", 0.1141, 0.6786, 0.4978]], "relaxed_in": "r²SCAN", "starting_structure": "a calculated one from the Materials Project"}, "values": {"mean_charges_e": {"Ba": 1.51, "Pt": 0.16, "S": -0.61}, "charges_of_unlike_sites_e": {"Pt1": 0.18, "Pt2": 0.19, "Pt3": 0.16, "Pt4": 0.13, "S1": -0.75, "S2": -0.53, "S3": -0.83, "S4": -0.5, "S5": -0.52}, "mean_basin_volumes_Å3": {"Ba": 26.7, "Pt": 21.5, "S": 22.2}}, "ground_state": {"method": "r²SCAN", "program": "our DFT code", "energy_above_hull_meV_per_atom": 0, "magnetic_order": "none"}, "run_times": {"this_property": ["Our DFT code, r²SCAN single point with Bader charges (72 atoms, 36 k-points): 80 s on 16 vCPUs (AMD EPYC)."]}}